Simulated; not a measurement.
{"formula": "V2O3F3", "space_group": "P1", "property": "orbital make-up of the electronic states", "method": {"name": "r²SCAN+U (U = 1 eV on V), with Löwdin's projections of the states", "program": "our DFT code", "known_error": "In our tests on eleven compounds of Cr to Ni, VASP's U, which acts on other orbitals than our DFT code's, gave the d states 1 to 9 points more of the valence edge, in one made the lowest empty state another band's, and moved the d states' centre up by up to 0.4 eV and the anion's p down by up to 0.6 in the five where those were compared, while another choice of orbitals often changes a share by 10 to 60% of itself."}, "notes": ["Our DFT code projects the states on free atoms' orbitals, made orthogonal by Löwdin's method, and our own script averages over energy, so counts and shares are approximate.", "A shell's centre is the mean energy of the middle 80% of its filled states, over all its element's atoms, and its marks are the means around their 10% and 90% points. Its count includes its share of the bonds, so a formally empty shell has one too.", "What a shell has below the lowest energy that is counted, as in the 2s bands of N, O and F, is left out, so its count can be short.", "Energies are from the valence-band top, and states are counted down to −12 eV. A shell may have gaps between its marks, so its centre is a mean and needn't be a level. Weight in a distant band can pull a mark far out, and the centre too.", "The U lowers the filled states of the shell that it acts on and raises the empty ones, so these figures depend on its size.", "The shares of the highest filled and the lowest empty state are means over any states that are degenerate with them. Those within 0.3 eV can differ, since a flatter band nearby can outweigh that state.", "The rest of the states lies in shells that aren't named, such as most elements' outer s, or in no orbital, as between the atoms. Most metals' empty p shells aren't projected on, so their neighbours' counts and shares take in part of that weight.", "The remaining notes are on the crystal's structure and ground state.", "r²SCAN+U can choose the wrong magnetic order, or give one to a crystal that really has none.", "A U can give moments to a compound with one d electron that really has none, as it does the metal SrVO₃, and VO₂, whose ions really pair."], "caution": "The crystal's structure or ground state is in some doubt; see the notes after the results.", "structure": {"cell": {"a": 5.165, "b": 5.154, "c": 12.987, "alpha": 88.94, "beta": 89.8, "gamma": 60.29}, "sites": [["V", "1a", 0, 0, 0], ["V", "1a", 0.0265, 0.9633, 0.5], ["V", "1a", 0.3223, 0.3583, 0.3408], ["V", "1a", 0.391, 0.3447, 0.8275], ["V", "1a", 0.6467, 0.657, 0.1588], ["V", "1a", 0.7209, 0.6298, 0.6685], ["O", "1a", 0.0063, 0.4257, 0.7408], ["O", "1a", 0.1342, 0.2334, 0.4044], ["O", "1a", 0.2675, 0.6532, 0.4074], ["O", "1a", 0.3703, 0.7664, 0.0755], ["O", "1a", 0.4376, 0.5542, 0.7379], ["O", "1a", 0.602, 0.4369, 0.2387], ["O", "1a", 0.6791, 0.249, 0.9039], ["O", "1a", 0.8047, 0.9125, 0.0748], ["O", "1a", 0.9239, 0.7715, 0.5748], ["F", "1a", 0.0437, 0.5648, 0.2374], ["F", "1a", 0.1066, 0.6684, 0.905], ["F", "1a", 0.2523, 0.1045, 0.9066], ["F", "1a", 0.3562, 0.9189, 0.5763], ["F", "1a", 0.4724, 0.996, 0.2381], ["F", "1a", 0.585, 0.9953, 0.7462], ["F", "1a", 0.7001, 0.0843, 0.3995], ["F", "1a", 0.7675, 0.3448, 0.5664], ["F", "1a", 0.9415, 0.3513, 0.0743]], "relaxed_in": "r²SCAN+U (U = 1 eV on V)", "starting_structure": "a calculated one from the Materials Project"}, "values": {"filled_shells": {"V 3d": {"electrons_per_atom": 2.8, "centre_eV": -4.06, "lower_mark_eV": -6.2, "upper_mark_eV": -0.4}, "O 2p": {"electrons_per_atom": 4.6, "centre_eV": -3.44, "lower_mark_eV": -5.6, "upper_mark_eV": -1.8}, "F 2p": {"electrons_per_atom": 5.6, "centre_eV": -4.58, "lower_mark_eV": -6.4, "upper_mark_eV": -2.7}}, "shares_within_0.3_eV_of_the_valence_band_top_percent": {"V 3d": 82, "F 2p": 11, "O 2p": 6, "the rest": 1}, "shares_within_0.3_eV_of_the_conduction_band_bottom_percent": {"V 3d": 74, "O 2p": 19, "F 2p": 4, "the rest": 3}, "shares_of_the_highest_filled_state_percent": {"V 3d": 82, "F 2p": 10, "O 2p": 7, "the rest": 1}, "shares_of_the_lowest_empty_state_percent": {"V 3d": 75, "O 2p": 18, "F 2p": 5, "the rest": 3}}, "ground_state": {"method": "r²SCAN+U", "program": "our DFT code", "energy_above_hull_meV_per_atom": 16, "magnetic_order": "antiferromagnetic"}, "notes_on_the_results": {"notes": ["The remaining notes are on the crystal's structure and ground state.", "Another structure of this formula, one built by analogy in space group P-1, is large and not calculated here, and lies about 11 meV per atom below the crystal by learned potentials' estimate. The estimate rests on a structure that a learned potential relaxed, and DFT didn't.", "The electrons with a U may settle in several states, and this is the lowest that a search found in this cell."]}, "run_times": {"this_property": ["Our DFT code, r²SCAN+U single point with density of states (48 atoms, 45 k-points, 385-point k-mesh for the density of states, spin-polarised): 9.3 min on 16 vCPUs (AMD EPYC)."]}}